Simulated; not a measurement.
{"formula": "CrPt6Sb", "space_group": "P4/mmm", "property": "relaxed structure and formation energy", "method": {"name": "r²SCAN", "program": "our DFT code", "known_error": "On magnetic metals in our tests, it missed measured formation enthalpies by 0.08 eV per atom and volumes by 2% on average. Its competing phases and elements may have used any of our builds. Put on one zero, their energies agreed within 0.13 meV per atom in nine of ten, but about one magnetic run in fifty ended in another state."}, "notes": ["A learned potential took the relaxation's first steps, and DFT finished it. No distortion of lower symmetry was looked for, except any that an order of spins or orbitals brings, so the crystal may be unstable against one.", "The values with spin–orbit coupling rest on a further run, with no atom moved and the spins started along c. All the others leave it out. In our tests on six compounds, our DFT code and VASP differed by 0.01 eV per atom on average in the coupling's effect on the formation energy.", "The hull is built from a list of measured and predicted phases of these elements, in the same method. Most of those were relaxed by a learned potential and then loosely by DFT, which in a few left the potential's cell as it was.", "In our tests the cohesive energies of 22 transition metals missed by 0.4 eV per atom on average, and a compound carries its elements' errors in proportion.", "The states at the Fermi level are averaged over about 0.1 eV.", "A label such as Pt1 counts that element's sites, in the structure's order.", "Our list of phases has no other structure of this formula, so none was compared.", "r²SCAN puts the magnetic metals Cr, Fe and Co too low in energy beside many of their compounds, so one that has been made can seem unstable, most of all where that element is among its competing phases. In our tests, the formation energies of CoSb, Co₂P, Zr₂Co, HfCo₂, FeGe, FeSi and Cr₃Si lay about 0.1 to 0.2 eV per atom above measured ones, but those of Pt's alloys with Cr or Fe (CrPt₃, FePt, FePt₃ and Fe₃Pt) lay about as far below.", "r²SCAN can give a metal moments that are too large, or that the real one lacks, and can choose the wrong order."], "values": {"formation_energy_eV_per_atom": -0.243, "energy_above_hull_meV_per_atom": 59, "cohesive_energy_eV_per_atom": 5.26, "band_gap_eV": 0.0, "states_at_fermi_level_per_eV_per_atom": 0.96, "unenhanced_sommerfeld_coefficient_mJ_per_K2_per_mol_of_atoms": 2.26, "density_g_per_cm3": 17.73, "volume_Å3_per_atom": 15.74, "magnetic_order": "ferromagnetic", "kind_of_order_is_decided_in_this_method": true, "net_moment_μB_per_formula_unit": 3.89, "formation_energy_with_spin_orbit_eV_per_atom": -0.216, "band_gap_with_spin_orbit_eV": 0.0, "states_at_fermi_level_with_spin_orbit_per_eV_per_atom": 0.92, "dimensions_of_bonding": 3, "is_polar": false, "nearest_neighbours_Å": {"Cr–Pt": 2.77, "Pt–Pt": 2.77, "Pt–Sb": 2.8}, "neighbours": {"Cr": "12 Pt (8 at 2.77 and 4 at 2.80 Å) [cuboctahedron]", "Pt1": "8 Pt at 2.77 Å and 4 Cr at 2.80 Å [cuboctahedron]", "Pt2": "4 Sb at 2.80 Å and 8 Pt at 2.87 Å [cuboctahedron]", "Pt3": "2 Cr at 2.77 Å, 8 Pt (2 at 2.77, 4 at 2.80 and 2 at 2.87 Å) and 2 Sb at 2.87 Å [cuboctahedron]", "Sb": "12 Pt (4 at 2.80 and 8 at 2.87 Å) [cuboctahedron]"}, "shortest_distances_of_other_pairs_Å": {"Cr–Cr": 3.96, "Sb–Sb": 3.96}, "lowest_mixture_of_other_formulas": [{"formula": "Pt5Sb2", "space_group": "Cmcm", "share_of_atoms": 0.438, "formation_energy_eV_per_atom": -0.302, "structure_is_by_analogy": true}, {"formula": "CrPt3", "space_group": "Pm-3m", "share_of_atoms": 0.375, "formation_energy_eV_per_atom": -0.334, "structure_is_from": "the Materials Project"}, {"formula": "CrPt5", "space_group": "Cmmm", "share_of_atoms": 0.188, "formation_energy_eV_per_atom": -0.239, "structure_is_from": "Alexandria"}], "energy_above_that_mixture_meV_per_atom": 59}, "structure": {"cell": {"a": 3.961, "c": 8.025}, "sites": [["Cr", "1a", 0, 0, 0], ["Pt", "1c", 0.5, 0.5, 0], ["Pt", "1d", 0.5, 0.5, 0.5], ["Pt", "4i", 0, 0.5, 0.2409], ["Sb", "1b", 0, 0, 0.5]], "relaxed_in": "r²SCAN", "before_relaxation": {"source": "a calculated one from the Alexandria database", "space_group": "P4/mmm", "cell": {"a": 3.988, "c": 8.077}, "sites": [["Cr", "1a", 0, 0, 0], ["Pt", "1c", 0.5, 0.5, 0], ["Pt", "1d", 0.5, 0.5, 0.5], ["Pt", "4i", 0, 0.5, 0.2391], ["Sb", "1b", 0, 0, 0.5]]}}, "notes_on_the_results": {"notes": ["The formation energy is relative to antiferromagnetic bcc Cr, fcc Pt and rhombohedral Sb."]}, "run_times": {"relaxation_and_ground_state": ["The learned potential PET-OMat, first guess at the structure, which DFT may not use (8 atoms): 10 s on 4 vCPUs (AMD EPYC).", "Our DFT code, r²SCAN single point, 9 runs (spin-polarised): from 12 s (8 atoms, 64 k-points) to 74 s (8 atoms, 800 k-points) on 4 vCPUs (Intel Xeon), summing to 5.3 min.", "Our DFT code, r²SCAN single point, 6 runs (spin-polarised): from 13 s (16 atoms, 196 k-points, light settings) to 54 s (32 atoms, 98 k-points, light settings) on 16 vCPUs, summing to 2.8 min.", "Our DFT code, r²SCAN relaxation, 3 runs (spin-polarised): from 16 s (8 atoms, 294 k-points, 5 steps) to 4.5 min (32 atoms, 200 k-points, 4 steps) on 16 vCPUs, summing to 5.2 min.", "Our DFT code, r²SCAN single point with band energies (8 atoms, 800 k-points, bands at 164 k-points, spin-polarised): 10 s on 16 vCPUs (AMD EPYC).", "Our DFT code, r²SCAN single point with density of states (8 atoms, 144 k-points, 1,152-point k-mesh for the density of states, spin-polarised): 9 s on 16 vCPUs (AMD EPYC).", "Our DFT code, r²SCAN+SOC single point with density of states (8 atoms, 144 k-points, 1,152-point k-mesh for the density of states): 44 s on 16 vCPUs (Intel Xeon).", "Together these used 2.8 vCPU-hours."]}}